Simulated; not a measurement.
{"material": "amorphous SiO₂/largely crystalline HfO₂ with an oxide layer of 75% Ga and 25% Nb", "family": "dipole layers between amorphous silica and largely crystalline hafnia", "design": {"dopant": "Nb", "codopant": "Ga", "share": 75}, "added_cations_1e14_per_cm2": {"Ga": 5.44, "Nb": 1.81}, "method": "Learned potentials made this structure. NEP89 quenched the two films, and PET-MAD relaxed them, and then, with every mass set to 25 u, melted the middle of the stack at 5000 K, held it at 3200 K for 4.5 ps, cooled it to 1400 K in 9 ps and then to 100 K, and relaxed it. r²SCAN at 500 eV (PAW, Γ point, dipole correction) then relaxed it for up to 12 steps, towards 0.12 eV/Å. Atoms tagged 0 stayed where the potentials put them, and those tagged 2 moved as one body. The undoped stacks' and crystalline oxides' values were calculated beforehand in the DFT code, with the same PAW files. A threshold shift is the vacuum step of a blank, which is the same stack with a layer of HfO₂, less this stack's.", "check_against_measurements": "This method missed its check: for six elements, differences between mean shifts were 0.32 V off, where 0.25 was allowed and predicting no change gives 0.44. That supports a large change's direction, and not its size. The other quantities are unchecked. No measured shift was compared for Ga. No measured shift was compared for Nb.", "limits": "There is no silicon channel, gate metal or fixed charge, and the layer was put at the interface by hand. The potentials have no explicit long-range electrostatics. PET-MAD's energies favour large dipoles more than r²SCAN's do, so it probably exaggerates differences between layers. The slab's free faces can set its gap. The melt's height is fixed by an assumed volume for each oxide, which the added thickness mostly repeats.", "note": "This is one small glass. Its step scatters from glass to glass by 0.6 to 1.2 V, depending on the layer, so only the mean of many is a prediction. A state's shares are as the DFT code divides it among the atoms, and another division would give other shares.", "zero_of_the_shifts": "The blank only adds HfO₂ to HfO₂, which should shift nothing, yet its vacuum step lies 0.26 ± 0.05 V from that of the stack with no layer, for an unknown cause. So the zero of these shifts is unsure by about that much, and those from the blank were mostly more negative than the measured ones.", "threshold_shift_of_all_cells_V": {"mean": 0.107, "standard_error": 0.062, "cells": 126, "mean_from_the_stack_with_no_layer": 0.369}, "r2SCAN": {"vacuum_step_hafnia_less_silica_eV": -2.075, "slab_gap_eV": 3.548, "highest_filled_state_shares": {"Si": 0.02, "O": 0.96, "Hf": 0.0, "Ga": 0.01, "Nb": 0.01}, "lowest_empty_state_shares": {"Si": 0.02, "O": 0.34, "Hf": 0.01, "Ga": 0.04, "Nb": 0.59}, "threshold_shift_V": 0.242, "largest_force_left_eV_per_angstrom": 0.109, "dopants": {"Ga": {"effective_coordination_number": 4.2, "oxygen_bond_angstrom": 1.887, "share_of_its_oxygens_on_Si": 0.4, "share_of_its_oxygens_on_Hf": 0.55}, "Nb": {"effective_coordination_number": 4.56, "oxygen_bond_angstrom": 1.908, "share_of_its_oxygens_on_Si": 0.78, "share_of_its_oxygens_on_Hf": 0.0}}, "Si_O_Si_bridges": 40, "oxygens_on_one_Si": 16, "O_O_bonds": 0}, "structure_from_the_learned_potentials": {"cell_angstrom": [10.5, 10.5, 29.0], "elements": "Si O O O O Si O Si O O O O O O O O Si O O O O Si Si O Si Si Si Si O O O O O O O O O Si O O O Si Si O O O Si O Si Si Si Si O O Si O O O O O O O Si Si O O Si Si O Si O O Hf O O O Hf O O Hf O Hf Hf Hf O O O Hf Hf Hf O O O O O O O O O O O Hf O Hf Hf O O O Hf Hf O Hf O Hf O O O O O Hf Hf O O O O O Hf O O O O Hf Hf O Hf O O O O O O O Hf Hf Ga Ga O Nb O O O O O Ga O O O O Nb Ga O O O O Ga Ga", "tags": "1111100110011010000000000111011101111111110010011001101101101011000000012121111111212112121212121221222211211111112122222122211122122111222212221111111111111111111111", "positions_angstrom": [[1.402, 9.407, 11.3], [6.697, 1.591, 14.167], [5.754, 0.459, 17.67], [3.63, 6.448, 11.273], [4.162, 0.227, 10.356], [8.188, 0.898, 6.835], [1.486, 5.811, 5.186], [3.467, 0.61, 11.748], [8.786, 6.597, 13.554], [5.612, 6.841, 7.182], [10.018, 4.666, 8.445], [8.2, 3.224, 10.147], [5.744, 4.056, 11.287], [2.063, 1.444, 7.806], [8.736, 9.194, 10.406], [3.98, 1.221, 5.857], [5.26, 0.381, 6.428], [0.76, 6.857, 7.501], [5.217, 0.581, 8.029], [10.128, 4.132, 5.939], [8.543, 2.496, 7.162], [6.962, 6.324, 7.981], [1.515, 7.2, 6.095], [6.756, 0.891, 6.023], [4.861, 9.972, 9.137], [2.006, 6.489, 11.057], [9.541, 2.347, 10.557], [5.008, 0.058, 16.237], [9.312, 0.175, 5.861], [2.314, 1.7, 11.482], [8.003, 5.395, 11.493], [1.104, 6.304, 12.462], [3.102, 7.544, 6.309], [1.581, 7.968, 10.639], [4.497, 1.189, 12.836], [2.67, 9.782, 12.255], [6.24, 9.38, 9.743], [1.639, 2.997, 12.121], [1.456, 10.35, 10.0], [10.333, 1.722, 9.258], [6.627, 5.384, 9.267], [5.105, 1.962, 14.108], [1.259, 4.335, 5.899], [4.125, 8.691, 8.444], [1.541, 5.581, 9.812], [7.865, 5.227, 7.116], [2.407, 1.551, 6.176], [6.077, 5.932, 13.188], [7.628, 5.502, 13.064], [0.943, 5.465, 8.322], [9.067, 4.085, 7.194], [7.724, 9.164, 9.154], [4.453, 1.389, 15.495], [0.387, 9.993, 7.725], [9.023, 10.007, 11.792], [1.455, 2.747, 13.737], [1.448, 0.438, 5.48], [9.01, 1.114, 11.477], [4.856, 3.567, 14.103], [7.754, 7.709, 8.414], [0.16, 3.198, 11.439], [8.077, 10.421, 8.18], [7.128, 4.447, 10.506], [1.297, 3.388, 15.201], [0.643, 8.482, 5.542], [5.111, 9.277, 6.104], [0.287, 9.986, 6.102], [4.492, 8.036, 6.987], [2.027, 2.975, 5.442], [0.948, 0.635, 8.726], [1.867, 4.512, 7.402], [2.763, 4.128, 11.899], [8.442, 9.693, 22.276], [8.784, 8.042, 18.213], [4.561, 9.686, 23.762], [1.034, 7.847, 18.154], [10.074, 0.848, 19.659], [0.815, 9.706, 19.958], [8.475, 0.922, 18.372], [2.2, 6.191, 18.693], [5.986, 2.487, 19.61], [4.923, 7.922, 19.748], [0.607, 0.931, 23.373], [2.13, 9.621, 18.355], [7.327, 0.944, 21.992], [8.743, 6.231, 20.072], [0.727, 2.544, 19.45], [5.859, 0.939, 23.386], [7.493, 6.13, 18.222], [3.199, 6.177, 22.281], [6.005, 9.722, 19.897], [1.752, 9.679, 23.8], [8.515, 9.727, 16.24], [4.561, 6.18, 23.763], [0.787, 6.205, 20.125], [1.754, 6.176, 23.8], [8.014, 9.592, 12.961], [7.007, 6.192, 23.814], [1.756, 2.677, 23.799], [8.821, 4.518, 18.225], [4.611, 4.436, 21.798], [0.61, 7.929, 23.377], [4.608, 0.934, 21.8], [0.608, 4.429, 23.376], [2.2, 2.928, 18.073], [8.72, 9.634, 20.141], [4.564, 2.688, 23.755], [8.281, 2.48, 16.493], [7.629, 2.879, 18.359], [10.139, 7.93, 19.738], [3.51, 4.511, 18.275], [4.644, 0.941, 19.603], [3.484, 2.7, 20.092], [10.15, 4.456, 19.694], [9.854, 0.943, 21.789], [3.078, 1.027, 18.186], [9.859, 7.938, 21.793], [4.612, 7.928, 21.804], [9.812, 9.692, 23.747], [5.858, 4.439, 23.388], [8.445, 6.192, 22.281], [3.514, 6.19, 20.225], [7.33, 7.94, 21.996], [7.007, 2.69, 23.808], [7.004, 9.69, 23.805], [3.534, 7.768, 18.233], [4.937, 4.375, 19.661], [0.405, 4.758, 14.957], [2.081, 0.929, 21.985], [9.813, 6.187, 23.754], [8.774, 2.756, 20.127], [8.443, 2.693, 22.277], [3.197, 9.68, 22.283], [6.16, 8.026, 17.921], [7.426, 9.672, 18.445], [1.01, 4.66, 18.127], [9.856, 4.441, 21.792], [2.085, 7.927, 21.991], [7.329, 4.446, 21.997], [2.081, 4.428, 21.986], [3.445, 9.659, 20.03], [9.815, 2.689, 23.749], [5.86, 7.936, 23.39], [3.197, 2.68, 22.278], [9.741, 1.047, 16.432], [4.728, 7.836, 16.66], [8.081, 4.184, 13.852], [4.419, 5.132, 12.397], [3.466, 5.743, 13.889], [3.794, 9.474, 16.509], [6.314, 4.423, 18.061], [8.013, 6.501, 16.331], [2.696, 3.76, 15.977], [8.162, 2.637, 14.665], [0.054, 9.552, 12.17], [0.139, 7.672, 15.263], [9.237, 1.104, 14.608], [4.861, 6.109, 16.316], [0.048, 6.334, 14.012], [7.656, 10.337, 14.563], [0.72, 2.415, 16.368], [6.027, 9.693, 15.326], [6.002, 6.215, 19.791], [0.4, 0.225, 17.722], [9.065, 7.955, 16.282], [4.093, 4.831, 15.339]]}, "structure_after_r2SCAN": {"cell_angstrom": [10.5, 10.5, 29.0], "elements": "Si O O O O Si O Si O O O O O O O O Si O O O O Si Si O Si Si Si Si O O O O O O O O O Si O O O Si Si O O O Si O Si Si Si Si O O Si O O O O O O O Si Si O O Si Si O Si O O Hf O O O Hf O O Hf O Hf Hf Hf O O O Hf Hf Hf O O O O O O O O O O O Hf O Hf Hf O O O Hf Hf O Hf O Hf O O O O O Hf Hf O O O O O Hf O O O O Hf Hf O Hf O O O O O O O Hf Hf Ga Ga O Nb O O O O O Ga O O O O Nb Ga O O O O Ga Ga", "tags": "1111100110011010000000000111011101111111110010011001101101101011000000012121111111212112121212121221222211211111112122222122211122122111222212221111111111111111111111", "positions_angstrom": [[1.441, 9.405, 11.287], [6.809, 1.619, 14.069], [5.931, 0.484, 17.628], [3.661, 6.446, 11.22], [4.183, 0.236, 10.361], [8.188, 0.898, 6.835], [1.486, 5.811, 5.186], [3.505, 0.596, 11.762], [8.832, 6.644, 13.492], [5.612, 6.841, 7.182], [10.018, 4.666, 8.445], [8.23, 3.213, 10.151], [5.791, 4.044, 11.272], [2.063, 1.444, 7.806], [8.764, 9.194, 10.383], [3.98, 1.221, 5.857], [5.26, 0.381, 6.428], [0.76, 6.857, 7.501], [5.217, 0.581, 8.029], [10.128, 4.132, 5.939], [8.543, 2.496, 7.162], [6.962, 6.324, 7.981], [1.515, 7.2, 6.095], [6.756, 0.891, 6.023], [4.861, 9.972, 9.137], [2.037, 6.491, 11.029], [9.577, 2.346, 10.548], [5.167, 0.098, 16.206], [9.312, 0.175, 5.861], [2.342, 1.674, 11.517], [8.053, 5.41, 11.438], [1.158, 6.275, 12.436], [3.102, 7.544, 6.309], [1.618, 7.97, 10.62], [4.543, 1.167, 12.849], [2.712, 9.76, 12.25], [6.246, 9.38, 9.74], [1.684, 3.002, 12.099], [1.475, 10.36, 9.998], [10.34, 1.723, 9.241], [6.636, 5.378, 9.262], [5.216, 1.984, 14.059], [1.259, 4.335, 5.899], [4.125, 8.691, 8.444], [1.55, 5.573, 9.806], [7.865, 5.227, 7.116], [2.407, 1.551, 6.176], [6.134, 5.946, 13.136], [7.69, 5.532, 13.007], [0.943, 5.465, 8.322], [9.067, 4.085, 7.194], [7.729, 9.164, 9.148], [4.626, 1.446, 15.491], [0.387, 9.993, 7.725], [9.073, 9.999, 11.762], [1.487, 2.795, 13.714], [1.448, 0.438, 5.48], [9.065, 1.107, 11.468], [4.949, 3.584, 14.036], [7.754, 7.709, 8.414], [0.208, 3.199, 11.41], [8.077, 10.421, 8.18], [7.167, 4.441, 10.485], [1.38, 3.451, 15.169], [0.643, 8.482, 5.542], [5.111, 9.277, 6.104], [0.287, 9.986, 6.102], [4.492, 8.036, 6.987], [2.027, 2.975, 5.442], [0.948, 0.635, 8.726], [1.867, 4.512, 7.402], [2.833, 4.106, 11.87], [8.685, 9.71, 22.199], [8.987, 8.079, 18.14], [4.804, 9.703, 23.685], [1.237, 7.858, 18.072], [10.29, 0.857, 19.579], [1.04, 9.728, 19.874], [8.676, 0.95, 18.309], [2.406, 6.2, 18.61], [6.189, 2.51, 19.538], [5.134, 7.946, 19.667], [0.85, 0.948, 23.296], [2.338, 9.637, 18.264], [7.57, 0.961, 21.916], [8.967, 6.256, 19.985], [0.932, 2.555, 19.372], [6.102, 0.956, 23.309], [7.705, 6.135, 18.152], [3.442, 6.194, 22.205], [6.223, 9.74, 19.844], [1.995, 9.696, 23.723], [8.657, 9.78, 16.185], [4.804, 6.197, 23.687], [1.009, 6.222, 20.045], [1.997, 6.193, 23.724], [8.072, 9.584, 12.935], [7.25, 6.209, 23.737], [2.0, 2.694, 23.723], [9.023, 4.528, 18.144], [4.854, 4.453, 21.722], [0.853, 7.946, 23.3], [4.851, 0.951, 21.724], [0.852, 4.446, 23.299], [2.373, 2.934, 17.973], [8.947, 9.654, 20.067], [4.808, 2.705, 23.678], [8.385, 2.493, 16.413], [7.819, 2.899, 18.296], [10.361, 7.948, 19.655], [3.708, 4.496, 18.194], [4.846, 0.966, 19.538], [3.704, 2.716, 20.037], [10.358, 4.468, 19.612], [10.097, 0.96, 21.712], [3.264, 1.048, 18.124], [10.102, 7.955, 21.716], [4.855, 7.946, 21.727], [10.055, 9.71, 23.67], [6.101, 4.456, 23.311], [8.688, 6.209, 22.205], [3.735, 6.198, 20.138], [7.573, 7.958, 21.919], [7.25, 2.707, 23.731], [7.247, 9.707, 23.728], [3.738, 7.783, 18.158], [5.137, 4.396, 19.576], [0.477, 4.812, 14.962], [2.324, 0.946, 21.908], [10.056, 6.204, 23.678], [8.989, 2.778, 20.057], [8.686, 2.71, 22.2], [3.44, 9.697, 22.206], [6.355, 8.069, 17.836], [7.631, 9.702, 18.386], [1.207, 4.678, 18.061], [10.099, 4.458, 21.716], [2.328, 7.944, 21.915], [7.572, 4.463, 21.921], [2.324, 4.445, 21.91], [3.666, 9.671, 19.943], [10.058, 2.706, 23.672], [6.103, 7.953, 23.314], [3.44, 2.698, 22.201], [9.891, 1.056, 16.351], [4.923, 7.875, 16.58], [8.174, 4.217, 13.788], [4.472, 5.145, 12.337], [3.53, 5.757, 13.842], [3.956, 9.51, 16.47], [6.51, 4.447, 17.99], [8.205, 6.532, 16.264], [2.806, 3.801, 15.905], [8.276, 2.662, 14.587], [0.094, 9.533, 12.158], [0.258, 7.736, 15.17], [9.358, 1.133, 14.534], [4.996, 6.144, 16.242], [0.09, 6.362, 13.97], [7.775, 10.378, 14.513], [0.835, 2.451, 16.334], [6.165, 9.722, 15.287], [6.218, 6.247, 19.7], [0.574, 0.218, 17.626], [9.218, 8.014, 16.215], [4.218, 4.869, 15.269]]}, "run_times": ["melt and quench of 2 cells with the learned potential PET-MAD, 64 runs (166 atoms): 2,062 to 4,913 s each on 4 vCPUs (AMD EPYC, Intel Xeon).", "r²SCAN relaxation, 128 runs (166 atoms): 105 to 1,262 s each on 16 vCPUs (AMD EPYC, Intel Xeon).", "HSE06 single point, 4 runs (166 atoms): 441 to 734 s each on 16 vCPUs (AMD EPYC)."]}